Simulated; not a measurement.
{"formula": "ScPdGe", "space_group": "P-62m", "property": "pair of antisites", "of": {"defect": "Ge and Pd on each other's sites", "charge": 0}, "method": {"name": "r²SCAN supercell, relaxed in a fixed cell", "program": "dft", "known_error": "It wasn't checked against measurement; in our tests larger cells changed it by up to 0.52 eV, and may change it by more where the two atoms aren't neighbours or leave their sites."}, "notes": ["Two nearby atoms of unlike elements, from among Ge, Pd and Sc, were exchanged in a supercell of 54 atoms that repeats every 10.4 Å, and all atoms were relaxed in the fixed cell.", "An element's sites are numbered in the order in which the structure lists them."], "caution": "The crystal's structure or ground state is in some doubt; see the notes after the results.", "values": {"energy_to_exchange_two_nearby_atoms_eV": 1.48}, "structure": {"cell": {"a": 6.71, "c": 3.945}, "sites": [["Sc", "3f", 0.4231, 0, 0], ["Pd", "3g", 0.7515, 0, 0.5], ["Ge", "1a", 0, 0, 0], ["Ge", "2d", "1/3", "2/3", 0.5]], "relaxed_in": "r²SCAN", "starting_structure": "a calculated one from the Materials Project"}, "ground_state": {"method": "r²SCAN", "program": "dft", "energy_above_hull_meV_per_atom": 0, "magnetic_order": "none"}, "notes_on_the_results": {"notes": ["The cheapest pair is Ge1–Pd (2.58 Å), whose exchange takes 1.48 eV.", "The mean distance to the atoms that were nearest to each site goes from 2.67 to 2.69 Å with Pd on Ge1's site (3 Sc, 5 Pd and 1 Ge, which end at 2.42 to 2.80 Å) and from 2.58 to 2.59 Å with Ge on Pd's site (1 Pd and 3 Ge, which end at 2.42 to 2.66 Å).", "A learned potential (PET-OMat) gave DFT its first guesses, and found no other low minimum by pushing the atoms around this pair, leaving aside any in which it goes back. Also relaxed: Ge2–Pd (2.57 Å), 0.27 eV higher; Pd–Sc (2.96 Å), 0.54 eV higher; Pd–Sc (3.16 Å), 0.80 eV higher. That comparison is only on the relaxation's coarser k-points. Further pairs were relaxed only with that potential, which puts Ge1–Sc (2.84 Å) and Ge2–Sc (2.81 Å) higher, though it can misrank them.", "The remaining notes are on the crystal's structure and ground state.", "Learned potentials relaxed some other structures of this formula and put them higher, and DFT didn't calculate them, so one may still be lower."]}, "run_times": {"this_property": ["The learned potential PET-OMat, relaxations of a supercell with an antisite pair (54 atoms, 6 defect positions): 45 s on 16 vCPUs (AMD EPYC).", "r²SCAN relaxation in a fixed cell, 5 runs (54 atoms, 3×3×3 k-mesh): from 53 s (4 steps) to 96 s (5 steps) on 16 vCPUs (AMD EPYC), summing to 6.1 min.", "r²SCAN single point, 10 runs: from 53 s (9 atoms, 1,050 k-points) to 3.0 min (54 atoms, 3×3×3 k-mesh, spin-polarised) on 16 vCPUs (AMD EPYC), summing to 21 min.", "r²SCAN single point (9 atoms, 162 k-points): 16 s on 4 vCPUs (AMD EPYC).", "Together these used 7.5 vCPU-hours.", "Its runs, timed or not, include those on the perfect crystal."]}}